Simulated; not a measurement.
{"formula": "Ba2BN2F", "space_group": "Pnma", "property": "spin–orbit splittings at the band edges", "method": {"name": "r²SCAN with spin–orbit coupling", "program": "dft", "known_error": "In our tests on 11 semiconductors with no atom heavier than tellurium, r²SCAN's split-off energies were typically 5% under the measured ones (in Carrier and Wei, arXiv:cond-mat/0403409), while its gaps are usually too narrow, and its spin splittings have had only one test against measurement (Sakano et al., arXiv:1205.3005)."}, "notes": ["The bands, and so the gap, were made self-consistent with spin–orbit coupling, with no atom moved.", "The crystal has an inversion, which with time reversal keeps every level twofold, so no band's spins are split.", "The remaining notes are on the crystal's structure and ground state.", "The gap in r²SCAN is typically 20 to 30% too narrow, by our tests."], "structure": {"cell": {"a": 10.607, "b": 4.192, "c": 10.536}, "sites": [["Ba", "4c", 0.0287, 0.25, 0.1654], ["Ba", "4c", 0.1777, 0.25, 0.5144], ["B", "4c", 0.2226, 0.25, 0.8299], ["N", "4c", 0.1422, 0.25, 0.9293], ["N", "4c", 0.3111, 0.25, 0.7397], ["F", "4c", 0.4495, 0.25, 0.0949]], "relaxed_in": "r²SCAN", "starting_structure": "a guess, made by putting other elements into another crystal's structure, and relaxing or resizing it with learned potentials"}, "values": {"r²SCAN_gap_without_the_coupling_eV": 2.97, "r²SCAN_gap_with_the_coupling_eV": 2.98, "valence_top_at": "Γ", "conduction_bottom_at": "Γ", "valence_spin_splitting_meV": 0, "valence_spin_splitting_coefficient_α_eV_Å": 0, "conduction_spin_splitting_meV": 0, "conduction_spin_splitting_coefficient_α_eV_Å": 0}, "ground_state": {"method": "r²SCAN", "program": "dft", "energy_above_hull_meV_per_atom": 0, "magnetic_order": "none"}, "notes_on_the_results": {"notes": ["Without the coupling, neither edge is a threefold level that lies clear of the other bands, so no split-off energy is given."]}, "run_times": {"this_property": ["r²SCAN+SOC single point with band energies (24 atoms, 24 k-points, with a search for the band edges over many further k-points): 25 s on 16 vCPUs (AMD EPYC)."]}}